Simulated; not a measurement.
{"formula": "GeNb2Se4", "space_group": "P2_1/c", "property": "electric field gradients and quadrupole couplings", "method": {"name": "r²SCAN+rVV10", "program": "dft", "known_error": "In our tests on 74 crystals, 83 quadrupole couplings of various elements lay typically 10% from the measured ones, and within 25% four times in five, though small ones can be far off."}, "notes": ["The gradients are for atoms at rest. Vzz is the tensor's principal value of largest size. A coupling is the size of eQVzz/h, for the isotope's tabulated quadrupole moment Q (Stone, IAEA, INDC(NDS)-0833, 2021). A site's number counts its element's sites in the structure's order."], "caution": "Some of these results are doubtful; see the notes after them.", "structure": {"cell": {"a": 6.15, "b": 7.711, "c": 13.78, "beta": 108.56}, "sites": [["Ge", "4e", 0.2503, 0.1261, 0.2507], ["Nb", "4e", 0.1432, 0.0339, 0.7496], ["Nb", "4e", 0.3567, 0.7139, 0.7501], ["Se", "4e", 0.0551, 0.2389, 0.3816], ["Se", "4e", 0.1315, 0.7365, 0.3811], ["Se", "4e", 0.3683, 0.5145, 0.1182], ["Se", "4e", 0.4442, 0.0148, 0.1192]], "relaxed_in": "r²SCAN+rVV10", "starting_structure": "a guess, made by putting other elements into another crystal's structure, and relaxing or resizing it with learned potentials"}, "values": {"sites": {"Ge": {"Vzz_1e21_V_per_m2": -24.2, "asymmetry": 0.57, "isotope": "73Ge", "quadrupole_coupling_size_MHz": 115, "highest_NQR_line_MHz": 18.6}, "Nb1": {"Vzz_1e21_V_per_m2": -9.37, "asymmetry": 0.12, "Vzz_axis": "towards a neighbouring Nb", "isotope": "93Nb", "quadrupole_coupling_size_MHz": 72.5, "highest_NQR_line_MHz": 12.1}, "Nb2": {"Vzz_1e21_V_per_m2": -9.41, "asymmetry": 0.13, "Vzz_axis": "towards a neighbouring Nb", "isotope": "93Nb", "quadrupole_coupling_size_MHz": 72.8, "highest_NQR_line_MHz": 12.1}, "Se1": {"Vzz_1e21_V_per_m2": -11.6, "asymmetry": 0.83}, "Se2": {"Vzz_1e21_V_per_m2": -11.6, "asymmetry": 0.8}, "Se3": {"Vzz_1e21_V_per_m2": -11.6, "asymmetry": 0.84}, "Se4": {"Vzz_1e21_V_per_m2": -11.6, "asymmetry": 0.85}}}, "ground_state": {"method": "r²SCAN+rVV10", "program": "dft", "energy_above_hull_meV_per_atom": 20, "magnetic_order": "none"}, "notes_on_the_results": {"notes": ["By Löwdin's projections, Nb1's d orbitals hold 4.22 electrons, and dxy + dx²−y² − (dxz + dyz)/2 − dz² is −0.27, with z along the axis of Vzz; Nb2's d orbitals hold 4.22 electrons, and dxy + dx²−y² − (dxz + dyz)/2 − dz² is −0.27, with z along the axis of Vzz. These counts move charge from anions to cations, so they compare only between sites with like neighbours, and to about 0.03 electron. A positive imbalance makes Vzz more positive, but uneven p orbitals, which aren't counted, often outweigh it.", "Where the asymmetry is near 1, Vzz's sign and axis say little.", "The remaining notes are on the crystal's structure and ground state.", "In r²SCAN+rVV10, a gap as narrow as this crystal's is often half the real one, or less."]}, "run_times": {"this_property": ["r²SCAN+rVV10 single point with electric field gradients, 2 runs (28 atoms): 27 s (96 k-points) and 35 s (168 k-points) on 16 vCPUs (AMD EPYC).", "r²SCAN+rVV10 single point (28 atoms, 144 k-points): 40 s on 16 vCPUs (AMD EPYC).", "Together these used 27 vCPU-minutes."]}}